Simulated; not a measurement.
{"formula": "Sc4CS", "space_group": "Imma", "property": "plasma frequency and Fermi velocity", "method": {"name": "r²SCAN", "program": "The DFT code and BoltzTraP2 26.3.1", "known_error": "In our tests on 28 metals, its plasma frequencies missed the measured ones by 13% in the median and were mostly too high, most of all in the magnets Fe and FeSn, at 1.7 and 2.6 times the measured."}, "notes": ["BoltzTraP2 interpolated the bands from 428 irreducible k-points. The sums over the Fermi surface are at 300 K, without spin–orbit coupling. The plasma frequency is Drude's, unscreened. All electrons are taken to have one mean free path λ, which isn't calculated. Correlations that make electrons heavier are left out."], "structure": {"cell": {"a": 6.838, "b": 6.996, "c": 9.73}, "sites": [["Sc", "8h", 0, 0.029, 0.2586], ["Sc", "8i", 0.2382, 0.25, 0.4836], ["C", "4c", 0.25, 0.25, 0.25], ["S", "4a", 0, 0, 0]], "relaxed_in": "r²SCAN", "starting_structure": "a calculated one from the Alexandria database"}, "values": {"plasma_frequency_eV": 2.44, "rms_fermi_velocity_1e5_m_per_s": 2.67, "resistivity_times_mean_free_path_1e-16_ohm_m2": 23.3, "lowest_plasma_frequency_eV": 2.11, "highest_plasma_frequency_eV": 2.75, "resistivity_times_mean_free_path_along_best_axis_1e-16_ohm_m2": 18.5, "resistivity_times_mean_free_path_along_worst_axis_1e-16_ohm_m2": 30.3}, "ground_state": {"method": "r²SCAN", "program": "dft", "energy_above_hull_meV_per_atom": 51, "magnetic_order": "none"}, "notes_on_the_results": {"notes": ["The plasma frequency is 2.75 eV along a, 2.40 along b and 2.11 along c, with a root mean square of 2.44. On their own k-mesh, these sums have 0.62 states per eV and atom at the Fermi level.", "The resistivity times λ is 18.5 × 10⁻¹⁶ Ω m² along a, 23.9 along b and 30.3 along c, with a harmonic mean of 23.3."]}, "run_times": {"this_property": ["r²SCAN single point with band energies, 5 runs (12 atoms, 192 k-points): from 9 s (bands at 64 k-points) to 29 s (bands at 428 k-points) on 16 vCPUs (AMD EPYC), summing to 98 s.", "BoltzTraP2, band interpolation and Boltzmann transport, 3 runs (12 atoms): from 3 s (6 bands, 64 irreducible k-points) to 3 s (6 bands, 428 irreducible k-points) on 4 vCPUs (AMD EPYC), summing to 9 s.", "Together these used 27 vCPU-minutes."]}}